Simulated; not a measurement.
{"fragment": "Mo(C6H6)", "formula": "MoC6H6", "abbreviations": {"C6H6": "benzene, C6H6"}, "face": "tetragonal MoSi₂(110)", "about": "Part of a network of reactions for the thermal atomic layer deposition of MoSi2 on itself. The slab was cut from the crystal at rev-vdW-DF2's lattice (a = 3.215, c = 7.867 Å), and is 6.8 Å thick, with its lowest 50% of atoms held and Mo and Si outermost. In rev-vdW-DF2 its surface energy is 8% above that of the lowest face that was tried, (112), at chemical potentials midway between those of the film's equilibria with its two neighbouring solids. In rev-vdW-DF2's tests of this slab with Cl, CO and an adatom, a finer k-mesh than the energies' moved an energy of adsorption by up to 0.005 eV (0.2%), a wider cell (where the site was the same) by 0.007 eV (0.3%), and more held layers by 0.04 eV (2.1%), where the percentages are of those energies' mean size. The film is taken to be this form of the crystal, though it may grow in another, or be amorphous.", "method": "Plane-wave PAW DFT. rev-vdW-DF2 made the structures and vibrations, from starts that learned potentials proposed, and r²SCAN+rVV10, optB88-vdW and RPBE are single points on those structures. optB88-vdW is close kin to rev-vdW-DF2, so their agreement shows little, and RPBE has no dispersion, so it binds large fragments too weakly. A star marks what is adsorbed. Each fragment is alone in its cell on a clean face, where a film that grows is crowded and rough. Energies are electronic, with no zero-point energy unless they say so. The slab is Mo28Si56, with its lowest 42 atoms held, in a cell of 1.25 nm² by 25 Å, with a dipole correction. Its k-mesh is 2×2 shifted for structures and 3×3 for energies, which are extrapolated from a Gaussian smearing of 0.2 eV. Each energy had a search for lower electronic states. rev-vdW-DF2's also tested for a magnet, and the other methods have spin only where it found one. Free molecules and solids were relaxed in rev-vdW-DF2 too, in cells and meshes of their own, and each method has one cutoff for them and the slab. Atoms count as bonded within 1.22 times the sum of their covalent radii plus 0.1 Å, and hollows of different stacking aren't told apart. Wavenumbers are with the slab held still, so by the reduced mass the stretch of a bond to one of its atoms is too low, by up to about half where that atom is much the lighter.", "search": "The learned potential PET-MAD relaxed 112 starts, which were made by docking it at random sites. It then tried 96 changes to the lowest. Another learned potential relaxed 144 more starts. DFT relaxed 5 of the proposed structures.", "known_errors": ["Against 9 binding energies of H, O and small molecules on Ru, Rh and Ir, derived from measurements, the mean absolute error was 0.33 eV (29% of the mean size) in rev-vdW-DF2, 0.49 (43%) in r²SCAN+rVV10, 0.33 (29%) in optB88-vdW and 0.29 (25%) in RPBE. In rev-vdW-DF2, all of them were too strong. RPBE's error is mostly that of NH₃ and two alkanes, which it binds too weakly or not at all. In rev-vdW-DF2, 7 differences between them of over 0.2 eV (0.61 on average) were 25% off, and 100% had the right sign. So rev-vdW-DF2 missed our pass mark (0.2 eV and 25%, with differences under 50% off and 85% right in sign). Trends between faces are barely tested. No measured case had a halogen, a precursor or a large ligand, or was on Mo or a compound.", "In all 26 whole reactions that were checked against tabulated enthalpies (of metal halides, carbonyls and RuO₄), all four methods put the way from the gaseous precursor to the film too far uphill, by a mean 1.6 to 1.9 eV a molecule (47% to 57% of the mean size). Their spread doesn't show this error, and how it's shared among the steps is unknown.", "A random 75 early fragments were searched again, about three times as hard and from another seed. In rev-vdW-DF2 that found a state over 0.1 eV lower (3% of a mean formation energy) in 6 of them, by at most 0.8 eV. The larger ones among them had had about 50 to 65 starts on PET-MAD, where later ones have 112."], "first_starts_that_became_something_else_on_PET-MAD": {"MoH([C]1[CH][CH]2[CH][CH][CH]12)*": 1, "Mo([CH]1[CH][CH]2[CH][CH][CH]12)*": 1}, "formation_energy_eV": {"reaction": "Mo(solid) + 6 CH4(g) → Mo(C6H6)* + 9 H2(g)", "rev-vdW-DF2": 5.77, "r²SCAN+rVV10": 6.57, "optB88-vdW": 5.7, "RPBE": 7.32, "range": "1.62 eV, 26% of their mean size (0.87 eV without RPBE)", "signs": "agree"}, "in_rev-vdW-DF2": {"bonded": "Mo to 1 Mo and 3 Si", "bonds_to_the_slab_Å": {"Mo1–Si(s)": [2.37, 2.67, 2.94], "Mo1–Mo(s)": [2.6]}, "own_bonds_Å": {"Mo1–C2": 2.33, "Mo1–C4": 2.33, "C2–C4": 1.42, "Mo1–C6": 2.3, "C4–C6": 1.43, "Mo1–C8": 2.31, "C6–C8": 1.43, "Mo1–C10": 2.32, "C8–C10": 1.42, "Mo1–C12": 2.31, "C2–C12": 1.43, "C10–C12": 1.42}, "bader_charge_e": 0.19, "bader_charges_e": {"Mo1": 0.54, "C2": -0.11, "C4": -0.11, "C6": -0.13, "C8": -0.11, "C10": -0.1, "C12": -0.13}, "work_function_eV": {"clean": 4.45, "with_it": 3.88}, "d_band_centre_of_the_bonded_atoms_when_clean_eV": -0.11, "largest_move_of_a_slab_atom_Å": 0.4, "wavenumbers_cm-1": "41 44 55 124 134 159 314 327 346 393 406 589 591 600 744 808 822 863 875 907 951 977 991 992 1116 1120 1127 1308 1363 1408 1416 1446 1460 3090 3098 3101 3108 3111 3119", "poses_and_their_eV_above_it_on_the_structures_mesh": [["Mo to 1 Mo and 3 Si", 0.0], ["Mo to 1 Mo and 3 Si", 0.02]], "structure_Å": "Mo1 0.00 0.00 1.79; C2 0.30 0.96 3.89; H3 0.59 1.99 4.10; C4 1.30 -0.04 3.73; H5 2.35 0.22 3.82; C6 0.91 -1.37 3.40; H7 1.67 -2.13 3.24; C8 -0.47 -1.71 3.26; H9 -0.76 -2.74 3.03; C10 -1.47 -0.71 3.44; H11 -2.52 -0.96 3.32; C12 -1.07 0.62 3.73; H13 -1.83 1.40 3.80; Si(s) 0.52 1.07 -0.26; Si(s) -2.07 1.29 0.15; Si(s) 1.29 -1.71 0.20; Mo(s) -1.35 -1.21 -0.07"}, "run_times": ["a search for a fragment's poses with the learned potential PET-MAD (97 atoms): 821 s on 16 vCPUs (Intel Xeon).", "relaxations with a learned potential, and not DFT (97 atoms): 19 s on one shared H100.", "rev-vdW-DF2 relaxation of a slab, 6 runs (84 to 97 atoms): 23 to 969 s each on 16 vCPUs (AMD EPYC, Intel Xeon).", "rev-vdW-DF2 single point on a slab, with a search for lower electronic states, 3 runs (84 to 97 atoms): 23 to 313 s each on 16 vCPUs (AMD EPYC).", "r²SCAN+rVV10 single point on a slab, with a search for lower electronic states, 2 runs (84 to 97 atoms): 89 to 126 s each on 16 vCPUs (AMD EPYC).", "optB88-vdW single point on a slab, with a search for lower electronic states, 2 runs (84 to 97 atoms): 34 to 45 s each on 16 vCPUs (AMD EPYC).", "RPBE single point on a slab, with a search for lower electronic states, 2 runs (84 to 97 atoms): 37 to 38 s each on 16 vCPUs (AMD EPYC).", "rev-vdW-DF2 force constants of an adsorbate by finite differences in the DFT code, 3 runs (97 atoms): 303 to 605 s each on 16 vCPUs (AMD EPYC, Intel Xeon)."]}